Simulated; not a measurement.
{"formula": "SrNi4Si6", "space_group": "I-42m", "property": "optical response and colour of a metal", "method": {"name": "r²SCAN", "program": "dft", "known_error": "In our tests on 21 metals, its reflectance near 633 nm missed the measured one by 4 percentage points in the median, but by 19 to 28 in copper, TiN and AuAl₂, and in an earlier test by 38 in VN."}, "notes": ["The spectrum is that of independent particles, without local fields or spin–orbit coupling. The free electrons' damping isn't calculated, but taken as 0.1 eV. The transitions between bands are smeared by 0.1 eV, and their lifetimes, which would smooth peaks and dips, are left out.", "A reflectance is a flat surface's at normal incidence, and the colour is that of its mirror reflection in daylight. They and ε are means over polarisations. The film is free-standing and has that mean ε, and the sunlight is AM1.5G. The sphere is far smaller than the wavelength, and a value for a range is a mean over photon energy. The dip is the lowest clear local minimum from 390 to 750 nm, and its place is only rough.", "The lowest plasmon is taken as the first energy at which ε₁ rises through zero with an ε₂ under 2, or under 5 if that zero is sharp. The strongest peak of energy loss can lie far higher. Over 8 eV ε₁ often grazes zero, so the plasmon can be many eV wide, and another zero could have counted. Its energy hasn't been tested against measurement."], "values": {"unscreened_plasma_energy_of_free_electrons_eV": 3.99, "least_unscreened_plasma_energy_over_polarisations_eV": 3.0, "polarisation_of_plasmon_and_onset": "across c", "lowest_plasmon_eV": 17.19, "interband_onset_eV": null, "reflectance_percent": {"450 nm": 55, "550 nm": 54, "633 nm": 46, "650 nm": 44}, "permittivity_at_633_nm": {"ε1": 13, "ε2": 16}, "dip_in_reflectance": {"wavelength_nm": 690, "reflectance_percent": 42}, "interband_ε2": {"0.5 eV": 43, "0.75 eV": 47, "1 eV": 37, "1.25 eV": 22, "1.5 eV": 17, "2 eV": 18, "3 eV": 19, "5 eV": 9.5}, "colour_CIELAB": {"L*": 78, "a*": -4, "b*": -3, "C*": 5}, "sunlight_absorbed_by_an_opaque_piece_percent": 44, "daylight_through_a_10_nm_film_percent": 18, "width_of_hyperbolic_range_eV": 0.0, "absorption_of_a_small_sphere_in_water_um2_per_um3": {"400 to 700 nm": 11, "700 to 1350 nm": 6.4}, "mean_interband_ε2_from_800_to_2500_nm": 33}, "structure": {"cell": {"a": 6.16, "c": 8.408}, "sites": [["Sr", "2a", 0, 0, 0], ["Ni", "8i", 0.1589, 0.1589, 0.396], ["Si", "4c", 0, 0.5, 0], ["Si", "8i", 0.1986, 0.1986, 0.6779]], "relaxed_in": "r²SCAN", "starting_structure": "a guess, made by putting other elements into a known structure and scaling its cell"}, "ground_state": {"method": "r²SCAN", "program": "dft", "energy_above_hull_meV_per_atom": 173, "magnetic_order": "none"}, "notes_on_the_results": {"notes": ["The free electrons' plasma energy is 3.99 eV (4.4 across c and 3.0 along c). The plasmon is given for light polarised across c, where the crystal conducts best. That polarisation's ε₁ first rises through zero at 1.65 eV, but with an ε₂ of 15 that is too damped to count as a plasmon. The lowest zero that is sharp, or has little loss, is the plasmon at 17.19 eV.", "Up to 8 eV, the mean ε₂ of the transitions between bands has a local peak of 27 at 2.4 eV. For light polarised across c, the ε₂ of the transitions between bands is already over 1 at 0.3 eV, the lowest energy that is looked at, so no onset is given. A clear window, in which it stays under 1 just above the plasmon, is looked for only where the plasmon lies under 5 eV.", "Between 0.5 and 5 eV, a small sphere of it in water absorbs with its most prominent peak at 1.66 eV, where its cross-section for each volume is 9.8 μm² per μm³ and ε is 0.40 + 15i for the polarisation that absorbs most. By 5 eV that cross-section has risen further, to 56. The sphere's plasmon needs ε₁ near −3.5 and a small ε₂.", "From 2.71 eV to 3.21 eV, ε₁ is negative for one polarisation and positive for another, and that is the widest of several such stretches. But to count as hyperbolic it has to be larger in size than ε₂ in both, and no such range is 0.05 eV wide. Within that stretch it comes nearest at 3.08 eV, where ε is −4.4 + 19i across c and 1.5 + 18i along c."]}, "run_times": {"this_property": ["r²SCAN single point with independent-particle optics (11 atoms, 7×7×7 k-mesh, 129 bands, k·p interpolation between the k-points): 71 s on 4 vCPUs (AMD EPYC)."]}}